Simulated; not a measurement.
{"series": "an adatom's exchange into the top layer, as the crystal changes (dopant: Sn; face: (001)-2×1; cover: none)", "what_changes": "the crystal", "about": "These values are gathered from the members' own records, and the series may have further members that aren't given here. A pair of members is compared in the methods that have both. The methods disagree on it if two put it in opposite orders, each by more than any stated margin, and it's otherwise too close to tell if one is within that margin. Signs are counted likewise. A percentage is null where the mean size is within the margin. Agreement between methods doesn't show that they're right.", "quantities": [{"quantity": "the barrier from the lowest earlier minimum on the surface to the saddle, in eV", "methods_and_checks": ["Plane-wave PAW DFT on slabs in the DFT code, with no zero-point terms. A learned potential proposed the structures, r²SCAN+rVV10 converged them, and any other method is a single point on those. This sort of step hasn't been checked against measurements. Where 17 of our saddles' energies from the gas were set against experiments, mostly for small molecules on silicon and metals, r²SCAN+rVV10 was off by 0.38 eV on average (70% of their mean size), and too low in 16. On the same structures the error was 0.30 eV (55%) in rev-vdW-DF2, 0.28 eV (51%) in RPBE. RPBE has no dispersion term, so can put a state that dispersion binds, as it does a large adsorbed molecule, far too high. The methods' agreement is therefore also counted without it."], "members": [{"member": "Ge", "note": "Its own record lists a doubt. ", "r²SCAN+rVV10": 0.74, "HSE06-D3(BJ)": 0.64, "rev-vdW-DF2": 0.6, "RPBE": 0.62}, {"member": "Si", "note": "Its own record lists a doubt. In one of its states a bare dimer is flat, and the methods disagree on what that costs. ", "r²SCAN+rVV10": 1.2, "HSE06-D3(BJ)": 1.36, "rev-vdW-DF2": 1.21, "RPBE": 1.21}], "agreement": {"margin": 0.03, "all methods but RPBE": {"on_each_member's_sign": {"agree": 2, "disagree": 0}, "on_each_pair's_order": {"agree": 1, "disagree": 0}}, "all methods": {"on_each_member's_sign": {"agree": 2, "disagree": 0}, "on_each_pair's_order": {"agree": 1, "disagree": 0}}, "HSE06-D3(BJ) against r²SCAN+rVV10": {"on_each_member's_sign": {"agree": 2, "disagree": 0}, "on_each_pair's_order": {"agree": 1, "disagree": 0}, "mean_difference": 0.03, "mean_absolute_difference_as_percent_of_the_mean_size": 13.4, "mean_absolute_difference_in_changes_between_members_as_percent_of_their_mean_size": 56.5}, "rev-vdW-DF2 against r²SCAN+rVV10": {"on_each_member's_sign": {"agree": 2, "disagree": 0}, "on_each_pair's_order": {"agree": 1, "disagree": 0}, "mean_difference": -0.065, "mean_absolute_difference_as_percent_of_the_mean_size": 7.7, "mean_absolute_difference_in_changes_between_members_as_percent_of_their_mean_size": 32.6}, "RPBE against r²SCAN+rVV10": {"on_each_member's_sign": {"agree": 2, "disagree": 0}, "on_each_pair's_order": {"agree": 1, "disagree": 0}, "mean_difference": -0.055, "mean_absolute_difference_as_percent_of_the_mean_size": 6.7, "mean_absolute_difference_in_changes_between_members_as_percent_of_their_mean_size": 28.3}}}, {"quantity": "the largest rise on the whole way from the reactants to the products, any desorption included, in eV", "methods_and_checks": ["Plane-wave PAW DFT on slabs in the DFT code, with no zero-point terms. A learned potential proposed the structures, r²SCAN+rVV10 converged them, and any other method is a single point on those. This sort of step hasn't been checked against measurements. Where 17 of our saddles' energies from the gas were set against experiments, mostly for small molecules on silicon and metals, r²SCAN+rVV10 was off by 0.38 eV on average (70% of their mean size), and too low in 16. On the same structures the error was 0.30 eV (55%) in rev-vdW-DF2, 0.28 eV (51%) in RPBE. RPBE has no dispersion term, so can put a state that dispersion binds, as it does a large adsorbed molecule, far too high. The methods' agreement is therefore also counted without it."], "members": [{"member": "Ge", "note": "Its own record lists a doubt. ", "r²SCAN+rVV10": 0.74, "HSE06-D3(BJ)": 0.64, "rev-vdW-DF2": 0.6, "RPBE": 0.62}, {"member": "Si", "note": "Its own record lists a doubt. In one of its states a bare dimer is flat, and the methods disagree on what that costs. ", "r²SCAN+rVV10": 1.24, "HSE06-D3(BJ)": 1.37, "rev-vdW-DF2": 1.21, "RPBE": 1.21}], "agreement": {"margin": 0.03, "all methods but RPBE": {"on_each_member's_sign": {"agree": 2, "disagree": 0}, "on_each_pair's_order": {"agree": 1, "disagree": 0}}, "all methods": {"on_each_member's_sign": {"agree": 2, "disagree": 0}, "on_each_pair's_order": {"agree": 1, "disagree": 0}}, "HSE06-D3(BJ) against r²SCAN+rVV10": {"on_each_member's_sign": {"agree": 2, "disagree": 0}, "on_each_pair's_order": {"agree": 1, "disagree": 0}, "mean_difference": 0.015, "mean_absolute_difference_as_percent_of_the_mean_size": 11.6, "mean_absolute_difference_in_changes_between_members_as_percent_of_their_mean_size": 46.0}, "rev-vdW-DF2 against r²SCAN+rVV10": {"on_each_member's_sign": {"agree": 2, "disagree": 0}, "on_each_pair's_order": {"agree": 1, "disagree": 0}, "mean_difference": -0.085, "mean_absolute_difference_as_percent_of_the_mean_size": 8.6, "mean_absolute_difference_in_changes_between_members_as_percent_of_their_mean_size": 22.0}, "RPBE against r²SCAN+rVV10": {"on_each_member's_sign": {"agree": 2, "disagree": 0}, "on_each_pair's_order": {"agree": 1, "disagree": 0}, "mean_difference": -0.075, "mean_absolute_difference_as_percent_of_the_mean_size": 7.6, "mean_absolute_difference_in_changes_between_members_as_percent_of_their_mean_size": 18.0}}}, {"quantity": "the reaction energy, in eV"}]}